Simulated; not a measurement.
{"formula": "Ba7H12Cl2", "space_group": "P-6", "property": "orbital make-up of the electronic states", "method": {"name": "r²SCAN, with Löwdin's projections of the states", "program": "our DFT code", "known_error": "In our tests on 61 crystals, our DFT code and VASP agreed within 0.05 eV on a centre and 1 point on a share nine times in ten, but another choice of orbitals often changes a share by 10 to 60% of itself, and typically moves a centre by 0.1 eV, or by 0.3 for an early metal's d and 0.7 for a metal's p."}, "notes": ["Our DFT code projects the states on free atoms' orbitals, made orthogonal by Löwdin's method, and our own script averages over energy, so counts and shares are approximate.", "A shell's centre is the mean energy of the middle 80% of its filled states, over all its element's atoms, and its marks are the means around their 10% and 90% points. Its count includes its share of the bonds, so a formally empty shell has one too.", "Energies are from the valence-band top, and states are counted down to −12 eV, or −17 for Ba 5p and Cl 3p. A shell may have gaps between its marks, so its centre is a mean and needn't be a level. Weight in a distant band can pull a mark far out, and the centre too.", "The shares of the highest filled and the lowest empty state are means over any states that are degenerate with them. Those within 0.3 eV can differ, since a flatter band nearby can outweigh that state.", "The rest of the states lies in shells that aren't named, such as most elements' outer s, or in no orbital, as between the atoms. Most metals' empty p shells aren't projected on, so their neighbours' counts and shares take in part of that weight.", "The empty d shell of Ba is projected on for the shares, and not for the counts.", "The d shell of Ba is wide enough to take in part of the neighbours' states, so its weight in the filled states can be too high.", "These states are calculated without spin–orbit coupling, which would split Ba 5p.", "The remaining notes are on the crystal's structure and ground state.", "The gap in r²SCAN is typically 20 to 30% too narrow, by our tests."], "structure": {"cell": {"a": 10.667, "c": 4.224}, "sites": [["Ba", "1a", 0, 0, 0], ["Ba", "3j", 0.4125, 0.11, 0], ["Ba", "3k", 0.1191, 0.7166, 0.5], ["H", "3j", 0.12, 0.277, 0], ["H", "3j", 0.4256, 0.3667, 0], ["H", "3k", 0.049, 0.4389, 0.5], ["H", "3k", 0.2165, 0.1105, 0.5], ["Cl", "1c", "1/3", "2/3", 0], ["Cl", "1f", "2/3", "1/3", 0.5]], "relaxed_in": "r²SCAN", "starting_structure": "a calculated one from the Alexandria database"}, "values": {"filled_shells": {"Ba 5p": {"electrons_per_atom": 6.0, "centre_eV": -11.41, "lower_mark_eV": -11.8, "upper_mark_eV": -11.1}, "H 1s": {"electrons_per_atom": 1.7, "centre_eV": -0.74, "lower_mark_eV": -2.4, "upper_mark_eV": -0.3}, "Cl 3p": {"electrons_per_atom": 5.8, "centre_eV": -3.03, "lower_mark_eV": -3.3, "upper_mark_eV": -2.6}}, "shares_within_0.3_eV_of_the_valence_band_top_percent": {"H 1s": 69, "Ba 5d": 21, "Cl 3p": 2, "the rest": 8}, "shares_within_0.3_eV_of_the_conduction_band_bottom_percent": {"Ba 5d": 89, "H 1s": 2, "Cl 3p": 1, "the rest": 8}, "shares_of_the_highest_filled_state_percent": {"H 1s": 77, "Ba 5d": 11, "Cl 3p": 2, "the rest": 9}, "shares_of_the_lowest_empty_state_percent": {"Ba 5d": 93, "H 1s": 2, "the rest": 5}}, "ground_state": {"method": "r²SCAN", "program": "our DFT code", "energy_above_hull_meV_per_atom": 0, "magnetic_order": "none"}, "notes_on_the_results": {"notes": ["The highest energy at which Ba 5p holds most of the states is −11.07 eV, and the next band begins 7.60 eV above that."]}, "run_times": {"this_property": ["Our DFT code, r²SCAN single point with density of states, 2 runs (21 atoms, 54 k-points, 468-point k-mesh for the density of states): 29 s each on 16 vCPUs (AMD EPYC).", "Of these, the runs added for the analysis of the shells (methods run: r²SCAN) used 7.7 vCPU-minutes.", "Of these, the runs added for the analysis of the band edges (methods run: r²SCAN) used 7.7 vCPU-minutes.", "A calculation may also rest on runs that weren't added for it."]}}